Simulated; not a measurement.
{"series": "Core levels of the products of the adsorption of B2H6 on the close-packed faces of bare metals", "what_changes": "the metal", "about": "These values are gathered from the members' own records, and the series may have further members that aren't given here. A pair of members is compared in the methods that have both. The methods disagree on it if two put it in opposite orders, each by more than any stated margin, and it's otherwise too close to tell if one is within that margin. Signs are counted likewise. A percentage is null where the mean size is within the margin. Agreement between methods doesn't show that they're right.", "quantities": [{"quantity": "B 1s binding energy from the Fermi level, in eV", "methods_and_checks": ["Plane-wave PAW DFT in VASP 6.6.1, as the difference of total energies with and without a core hole, corrected on a surface for the hole's periodic images. Each functional takes the same structure, which r²SCAN+rVV10 in our DFT code relaxed, mostly from a learned potential's proposal. Each element's binding energies are tied to one measured line, so the functionals' agreement on their size shows little, and it's their changes between members that test them. The runs have a frozen core, and on our test molecules r²SCAN's 2p shifts of Al, Si, P and S were on average 6 to 7% larger than all-electron PySCF's, by up to 0.6 eV, and some metals' were off by as large a share or more. A small shift whose initial- and final-state parts nearly cancel can be off by a larger one. A member with unlike atoms of an element gives the sort that its note names. Unless the quantity names an element, that atom can be of another element from one member to the next, as the one that binds comes first. Outside metals each face has its own zero, its vacuum level, so a change of binding energy between faces includes that of their potentials, and spectra wouldn't show it as it stands. Members can differ in their site and coverage, and their own records have the known errors."], "members": [{"member": "bare Co(0001)", "note": "1s of B in B2H5, bonded to 3 H and B, and to 3 Co of the surface; its sort is unchecked against measurements", "r²SCAN": 188.58, "RPBE": 189.0, "PBEsol": 188.89}, {"member": "bare Mo(110)", "note": "1s of B in B2H5, bonded to 3 H and B, and to 3 Mo of the surface; its sort is unchecked against measurements", "r²SCAN": 189.07, "RPBE": 189.47, "PBEsol": 189.36}, {"member": "bare Ru(0001)", "note": "1s of B in B2H5, bonded to 3 H and B, and to 3 Ru of the surface; its sort is unchecked against measurements", "r²SCAN": 189.11, "RPBE": 189.49, "PBEsol": 189.38}, {"member": "bare Rh(111)", "note": "1s of B in B2H5, bonded to 3 H and B, and to 2 Rh of the surface; its sort is unchecked against measurements", "r²SCAN": 188.93, "RPBE": 189.31, "PBEsol": 189.19}, {"member": "bare Pd(111)", "note": "1s of B in B2H5, bonded to 3 H and B, and to 2 Pd of the surface; its sort is unchecked against measurements", "r²SCAN": 188.7, "RPBE": 189.09, "PBEsol": 188.98}, {"member": "bare Ta(110)", "note": "1s of B in B2H4, bonded to 2 H and B, and to 3 Ta of the surface; its sort is unchecked against measurements", "r²SCAN": 187.67, "RPBE": 188.15, "PBEsol": 188.11}, {"member": "bare W(110)", "note": "1s of B in BH2, bonded to 2 H, and to 4 W of the surface; its sort is unchecked against measurements", "r²SCAN": 188.2, "RPBE": 188.62, "PBEsol": 188.59}, {"member": "bare Ir(111)", "note": "1s of B in B2H3, bonded to 2 H and B, and to 2 Ir of the surface; its sort is unchecked against measurements", "r²SCAN": 188.6, "RPBE": 189.0, "PBEsol": 188.93}, {"member": "bare Pt(111)", "note": "1s of B in B2H3, bonded to 2 H and B, and to 2 Pt of the surface; its sort is unchecked against measurements", "r²SCAN": 188.79, "RPBE": 189.17, "PBEsol": 189.07}], "agreement": {"margin": 0.1, "all methods": {"on_each_member's_sign": {"agree": 9, "disagree": 0}, "on_each_pair's_order": {"agree": 31, "disagree": 0, "too_close_to_tell": 5}}, "RPBE against r²SCAN": {"on_each_member's_sign": {"agree": 9, "disagree": 0}, "on_each_pair's_order": {"agree": 31, "disagree": 0, "too_close_to_tell": 5}, "mean_difference": 0.406, "mean_absolute_difference_as_percent_of_the_mean_size": 0.2, "mean_absolute_difference_in_changes_between_members_as_percent_of_their_mean_size": 6.6}, "PBEsol against r²SCAN": {"on_each_member's_sign": {"agree": 9, "disagree": 0}, "on_each_pair's_order": {"agree": 31, "disagree": 0, "too_close_to_tell": 5}, "mean_difference": 0.317, "mean_absolute_difference_as_percent_of_the_mean_size": 0.2, "mean_absolute_difference_in_changes_between_members_as_percent_of_their_mean_size": 13.1}}}, {"quantity": "shift from free B2H6's B bonded to 4 H and B, in eV", "methods_and_checks": ["Plane-wave PAW DFT in VASP 6.6.1, as the difference of total energies with and without a core hole, corrected on a surface for the hole's periodic images. Each functional takes the same structure, which r²SCAN+rVV10 in our DFT code relaxed, mostly from a learned potential's proposal. Each element's binding energies are tied to one measured line, so the functionals' agreement on their size shows little, and it's their changes between members that test them. The runs have a frozen core, and on our test molecules r²SCAN's 2p shifts of Al, Si, P and S were on average 6 to 7% larger than all-electron PySCF's, by up to 0.6 eV, and some metals' were off by as large a share or more. A small shift whose initial- and final-state parts nearly cancel can be off by a larger one. A member with unlike atoms of an element gives the sort that its note names. Unless the quantity names an element, that atom can be of another element from one member to the next, as the one that binds comes first. Outside metals each face has its own zero, its vacuum level, so a change of binding energy between faces includes that of their potentials, and spectra wouldn't show it as it stands. Members can differ in their site and coverage, and their own records have the known errors."], "members": [{"member": "bare Co(0001)", "note": "1s of B in B2H5, bonded to 3 H and B, and to 3 Co of the surface; counted from free B2H6's B bonded to 4 H and B; its sort is unchecked against measurements", "r²SCAN": -3.2, "RPBE": -3.32, "PBEsol": -3.01}, {"member": "bare Mo(110)", "note": "1s of B in B2H5, bonded to 3 H and B, and to 3 Mo of the surface; counted from free B2H6's B bonded to 4 H and B; its sort is unchecked against measurements", "r²SCAN": -3.1, "RPBE": -3.19, "PBEsol": -2.91}, {"member": "bare Ru(0001)", "note": "1s of B in B2H5, bonded to 3 H and B, and to 3 Ru of the surface; counted from free B2H6's B bonded to 4 H and B; its sort is unchecked against measurements", "r²SCAN": -2.64, "RPBE": -2.74, "PBEsol": -2.45}, {"member": "bare Rh(111)", "note": "1s of B in B2H5, bonded to 3 H and B, and to 2 Rh of the surface; counted from free B2H6's B bonded to 4 H and B; its sort is unchecked against measurements", "r²SCAN": -2.73, "RPBE": -2.82, "PBEsol": -2.53}, {"member": "bare Pd(111)", "note": "1s of B in B2H5, bonded to 3 H and B, and to 2 Pd of the surface; counted from free B2H6's B bonded to 4 H and B; its sort is unchecked against measurements", "r²SCAN": -2.82, "RPBE": -2.94, "PBEsol": -2.64}, {"member": "bare Ta(110)", "note": "1s of B in B2H4, bonded to 2 H and B, and to 3 Ta of the surface; counted from free B2H6's B bonded to 4 H and B; its sort is unchecked against measurements", "r²SCAN": -4.24, "RPBE": -4.3, "PBEsol": -4.02}, {"member": "bare W(110)", "note": "1s of B in BH2, bonded to 2 H, and to 4 W of the surface; counted from free B2H6's B bonded to 4 H and B; its sort is unchecked against measurements", "r²SCAN": -3.69, "RPBE": -3.8, "PBEsol": -3.5}, {"member": "bare Ir(111)", "note": "1s of B in B2H3, bonded to 2 H and B, and to 2 Ir of the surface; counted from free B2H6's B bonded to 4 H and B; its sort is unchecked against measurements", "r²SCAN": -2.64, "RPBE": -2.75, "PBEsol": -2.44}, {"member": "bare Pt(111)", "note": "1s of B in B2H3, bonded to 2 H and B, and to 2 Pt of the surface; counted from free B2H6's B bonded to 4 H and B; its sort is unchecked against measurements", "r²SCAN": -2.22, "RPBE": -2.4, "PBEsol": -2.1}], "agreement": {"margin": 0.1, "all methods": {"on_each_member's_sign": {"agree": 9, "disagree": 0}, "on_each_pair's_order": {"agree": 31, "disagree": 0, "too_close_to_tell": 5}}, "RPBE against r²SCAN": {"on_each_member's_sign": {"agree": 9, "disagree": 0}, "on_each_pair's_order": {"agree": 31, "disagree": 0, "too_close_to_tell": 5}, "mean_difference": -0.109, "mean_absolute_difference_as_percent_of_the_mean_size": 3.6, "mean_absolute_difference_in_changes_between_members_as_percent_of_their_mean_size": 5.0}, "PBEsol against r²SCAN": {"on_each_member's_sign": {"agree": 9, "disagree": 0}, "on_each_pair's_order": {"agree": 31, "disagree": 0, "too_close_to_tell": 5}, "mean_difference": 0.187, "mean_absolute_difference_as_percent_of_the_mean_size": 6.2, "mean_absolute_difference_in_changes_between_members_as_percent_of_their_mean_size": 3.8}}}, {"quantity": "shift from the substrate's own line, of a surface atom that the species has changed, in eV", "methods_and_checks": ["Plane-wave PAW DFT in VASP 6.6.1, as the difference of total energies with and without a core hole, corrected on a surface for the hole's periodic images. Each functional takes the same structure, which r²SCAN+rVV10 in our DFT code relaxed, mostly from a learned potential's proposal. Each element's binding energies are tied to one measured line, so the functionals' agreement on their size shows little, and it's their changes between members that test them. The runs have a frozen core, and on our test molecules r²SCAN's 2p shifts of Al, Si, P and S were on average 6 to 7% larger than all-electron PySCF's, by up to 0.6 eV, and some metals' were off by as large a share or more. A small shift whose initial- and final-state parts nearly cancel can be off by a larger one. A member with unlike atoms of an element gives the sort that its note names. Unless the quantity names an element, that atom can be of another element from one member to the next, as the one that binds comes first. Outside metals each face has its own zero, its vacuum level, so a change of binding energy between faces includes that of their potentials, and spectra wouldn't show it as it stands. Members can differ in their site and coverage, and their own records have the known errors."], "members": [{"member": "bare Co(0001)", "note": "2p3/2 of surface Co bonded to H and 9 Co, and to 2 B of the species; its own record has a doubt; its sort is unchecked against measurements", "r²SCAN": 0.12, "RPBE": 0.09, "PBEsol": 0.06}, {"member": "bare Mo(110)", "note": "3d5/2 of surface Mo bonded to H and 10 Mo, and to 2 B of the species; its sort is unchecked against measurements", "r²SCAN": -0.23, "RPBE": -0.23, "PBEsol": -0.24}, {"member": "bare Ru(0001)", "note": "3d5/2 of surface Ru bonded to H and 9 Ru, and to 2 B of the species; its sort is unchecked against measurements", "r²SCAN": -0.16, "RPBE": -0.14, "PBEsol": -0.16}, {"member": "bare Rh(111)", "note": "3d5/2 of surface Rh bonded to H and 9 Rh, and to 2 B of the species; its sort is unchecked against measurements", "r²SCAN": 0.17, "RPBE": 0.13, "PBEsol": 0.08}, {"member": "bare Pd(111)", "note": "3d5/2 of surface Pd bonded to H and 9 Pd, and to 2 B of the species; its sort is unchecked against measurements", "r²SCAN": 1.11, "RPBE": 1.02, "PBEsol": 0.96}, {"member": "bare Ta(110)", "note": "4f7/2 of surface Ta bonded to H and 10 Ta, and to 2 B of the species; its sort is unchecked against measurements", "r²SCAN": 0.37, "RPBE": 0.34, "PBEsol": 0.32}, {"member": "bare W(110)", "note": "4f7/2 of surface W bonded to H and 10 W, and to 2 B of the species; its sort is unchecked against measurements", "r²SCAN": -0.02, "RPBE": -0.02, "PBEsol": -0.03}, {"member": "bare Ir(111)", "note": "4f7/2 of surface Ir bonded to H and 9 Ir, and to B of the species; its sort is unchecked against measurements", "r²SCAN": -0.26, "RPBE": -0.24, "PBEsol": -0.27}, {"member": "bare Pt(111)", "note": "4f7/2 of surface Pt bonded to H and 9 Pt, and to B of the species; its sort is unchecked against measurements", "r²SCAN": 0.52, "RPBE": 0.45, "PBEsol": 0.41}], "agreement": {"margin": 0.1, "all methods": {"on_each_member's_sign": {"agree": 6, "disagree": 0, "too_close_to_tell": 3}, "on_each_pair's_order": {"agree": 30, "disagree": 0, "too_close_to_tell": 6}}, "RPBE against r²SCAN": {"on_each_member's_sign": {"agree": 7, "disagree": 0, "too_close_to_tell": 2}, "on_each_pair's_order": {"agree": 32, "disagree": 0, "too_close_to_tell": 4}, "mean_difference": -0.0244, "mean_absolute_difference_as_percent_of_the_mean_size": 10.1, "mean_absolute_difference_in_changes_between_members_as_percent_of_their_mean_size": 9.1}, "PBEsol against r²SCAN": {"on_each_member's_sign": {"agree": 6, "disagree": 0, "too_close_to_tell": 3}, "on_each_pair's_order": {"agree": 30, "disagree": 0, "too_close_to_tell": 6}, "mean_difference": -0.0544, "mean_absolute_difference_as_percent_of_the_mean_size": 16.6, "mean_absolute_difference_in_changes_between_members_as_percent_of_their_mean_size": 12.4}}}]}